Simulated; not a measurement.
{"formula": "Sc2Mg3Ag2Au", "space_group": "P-4m2", "property": "optical response and colour of a metal", "method": {"name": "r²SCAN", "program": "dft", "known_error": "In our tests on 21 metals, its reflectance near 633 nm missed the measured one by 4 percentage points in the median, but by 19 to 28 in copper, TiN and AuAl₂, and in an earlier test by 38 in VN."}, "notes": ["The spectrum is that of independent particles, without local fields or spin–orbit coupling. The free electrons' damping isn't calculated, but taken as 0.1 eV. The transitions between bands are smeared by 0.1 eV, and their lifetimes, which would smooth peaks and dips, are left out.", "A reflectance is a flat surface's at normal incidence, and the colour is that of its mirror reflection in daylight. They and ε are means over polarisations. The film is free-standing and has that mean ε, and the sunlight is AM1.5G. The sphere is far smaller than the wavelength, and a value for a range is a mean over photon energy.", "r²SCAN puts the filled d bands of Ag too high, so any transitions from them begin too low, in a true metal by some tenths of an eV.", "The lowest plasmon is taken as the first energy at which ε₁ rises through zero with an ε₂ under 2, or under 5 if that zero is sharp. The strongest peak of energy loss can lie far higher. Over 8 eV ε₁ often grazes zero, so the plasmon can be many eV wide, and another zero could have counted. Its energy hasn't been tested against measurement."], "structure": {"cell": {"a": 4.759, "c": 6.845}, "sites": [["Sc", "2g", 0, 0.5, 0.2691], ["Mg", "1a", 0, 0, 0], ["Mg", "2g", 0, 0.5, 0.7434], ["Ag", "1b", 0.5, 0.5, 0], ["Ag", "1d", 0, 0, 0.5], ["Au", "1c", 0.5, 0.5, 0.5]], "relaxed_in": "r²SCAN", "starting_structure": "a calculated one from the Open Quantum Materials Database"}, "values": {"unscreened_plasma_energy_of_free_electrons_eV": 4.57, "least_unscreened_plasma_energy_over_polarisations_eV": 4.09, "polarisation_of_plasmon_and_onset": "across c", "lowest_plasmon_eV": 11.42, "interband_onset_eV": null, "reflectance_percent": {"450 nm": 46, "550 nm": 50, "633 nm": 52, "650 nm": 53}, "permittivity_at_633_nm": {"ε1": -3.7, "ε2": 11}, "interband_ε2": {"0.5 eV": 95, "0.75 eV": 51, "1 eV": 25, "1.25 eV": 18, "1.5 eV": 11, "2 eV": 11, "3 eV": 8.1, "5 eV": 7.9}, "plasmonic_quality_−ε1/ε2_at_633_nm": 0.34, "colour_CIELAB": {"L*": 76, "a*": 1, "b*": 4, "C*": 4}, "sunlight_absorbed_by_an_opaque_piece_percent": 37, "daylight_through_a_10_nm_film_percent": 38, "width_of_hyperbolic_range_eV": 0.0, "absorption_of_a_small_sphere_in_water_um2_per_um3": {"400 to 700 nm": 26, "700 to 1350 nm": 6.6}, "mean_interband_ε2_from_800_to_2500_nm": 36}, "ground_state": {"method": "r²SCAN", "program": "dft", "energy_above_hull_meV_per_atom": 42, "magnetic_order": "none"}, "notes_on_the_results": {"notes": ["The free electrons' plasma energy is 4.57 eV (4.8 across c and 4.1 along c). The plasmon is given for light polarised across c, where the crystal conducts best. That polarisation's ε₁ first rises through zero at 3.18 eV, but with an ε₂ of 7.4 that is too damped to count as a plasmon. The lowest zero that is sharp, or has little loss, is the plasmon at 11.42 eV.", "Up to 8 eV, the mean ε₂ of the transitions between bands has a local peak of 10 at 4.5 eV. For light polarised across c, the ε₂ of the transitions between bands is already over 1 at 0.3 eV, the lowest energy that is looked at, so no onset is given. A clear window, in which it stays under 1 just above the plasmon, is looked for only where the plasmon lies under 5 eV.", "At 633 nm, depending on the polarisation, it reflects 50% across c and 55% along c, a contrast of 4 points by the unrounded values.", "The absorption of a small sphere of it in water has no strong, clear peak between 0.5 and 5 eV, but rises to 68 μm² per μm³ by 5 eV. The sphere's plasmon needs ε₁ near −3.5 and a small ε₂.", "From 3.19 eV to 3.64 eV, ε₁ is negative for one polarisation and positive for another, and that is the widest of several such stretches. But to count as hyperbolic it has to be larger in size than ε₂ in both, and no such range is 0.05 eV wide. Within that stretch it comes nearest at 3.48 eV, where ε is 0.96 + 8.3i across c and −1.2 + 6.8i along c."]}, "run_times": {"this_property": ["r²SCAN single point with independent-particle optics (8 atoms, 392 k-points, 196-point k-mesh for the optics, 113 bands, k·p interpolation between the k-points): 59 s on 4 vCPUs (AMD EPYC)."]}}